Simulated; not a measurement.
{"formula": "TiCr2AlC2", "space_group": "P6_3/mmc", "property": "Bader charges", "method": {"name": "r²SCAN, with Bader's analysis of the density", "program": "our DFT code", "known_error": "In our tests on over 100 crystals, our DFT code's and VASP's mean charges of an element differed by 0.01 e in the median, and by about 0.3 e at most, in perchlorates, where our DFT code's match a calculation with all the electrons."}, "notes": ["A Bader charge is not an oxidation state: in a salt it's usually smaller, and in an alloy it also counts how the atoms share the space.", "Our own script averages the atoms' charges, and gives any maximum of the density on a bond between two like atoms of a non-metal or metalloid to those atoms.", "Electrons between the atoms, as in an electride, count as an atom's unless the density has a maximum there.", "The remaining notes are on the crystal's structure and ground state.", "r²SCAN can give a metal moments that are too large, or that the real one lacks, and can choose the wrong order."], "caution": "The crystal's structure or ground state is in some doubt; see the notes after the results.", "values": {"mean_charges_e": {"Ti": 1.73, "Cr": 0.74, "Al": 0.11, "C": -1.66}, "mean_basin_volumes_Å3": {"Ti": 7.6, "Cr": 11.1, "Al": 15.3, "C": 10.8}}, "structure": {"cell": {"a": 2.937, "c": 17.888}, "sites": [["Ti", "2a", 0, 0, 0], ["Cr", "4f", "1/3", "2/3", 0.1316], ["Al", "2b", 0, 0, 0.25], ["C", "4f", "1/3", "2/3", 0.5736]], "relaxed_in": "r²SCAN", "starting_structure": "a calculated one from the Materials Cloud three-dimensional crystals database, as copied in the data set Massive Atomic Diversity"}, "ground_state": {"method": "r²SCAN", "program": "our DFT code", "energy_above_hull_meV_per_atom": 0, "magnetic_order": "antiferromagnetic"}, "notes_on_the_results": {"notes": ["The remaining notes are on the crystal's structure and ground state.", "A non-collinear magnetic order, of which none was calculated, is likely to be lower.", "In its magnetic order, a distortion shifts atoms by up to 0.01 Å, which is averaged out in the structure that is given."]}, "run_times": {"this_property": ["Our DFT code, r²SCAN single point with Bader charges (48 atoms, 300 k-points, spin-polarised): 1.8 min on 16 vCPUs (AMD EPYC)."]}}